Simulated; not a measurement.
{"formula": "LaY3O6", "space_group": "C2", "property": "refractive index and optical absorption", "method": {"name": "r²SCAN by independent particles, moved to HSE06's gap, without excitons, local fields, phonons or spin–orbit coupling", "program": "dft", "known_error": "In our tests on 54 crystals with direct gaps over 1.2 eV, it missed the refractive index measured below the gap by 3% on average, while Abbe numbers were about a quarter too high, and absorption near the edge was often only half the measured."}, "notes": ["r²SCAN misplaces the f levels of La, so the transitions from or to them are unreliable.", "The remaining notes are on the crystal's structure and ground state.", "The gap in r²SCAN is typically 20 to 30% too narrow, by our tests."], "structure": {"cell": {"a": 15.293, "b": 10.789, "c": 10.785, "beta": 134.85}, "sites": [["La", "2a", 0, 0, 0], ["La", "2a", 0, 0.4939, 0], ["La", "4c", 0.03, 0.7764, 0.2831], ["Y", "2b", 0, 0.0609, 0.5], ["Y", "2b", 0, 0.5543, 0.5], ["Y", "4c", 0.0344, 0.2758, 0.7812], ["Y", "4c", 0.2415, 0.2789, 0.7386], ["Y", "4c", 0.2485, 0.5261, 0.9667], ["Y", "4c", 0.2487, 0.0262, 0.5339], ["Y", "4c", 0.2497, 0.2742, 0.249], ["O", "4c", 0.1056, 0.4049, 0.7045], ["O", "4c", 0.114, 0.1517, 0.0087], ["O", "4c", 0.1152, 0.1755, 0.4747], ["O", "4c", 0.1156, 0.9096, 0.5266], ["O", "4c", 0.1232, 0.3699, 0.2684], ["O", "4c", 0.1227, 0.6482, 0.2189], ["O", "4c", 0.123, 0.6698, 0.7568], ["O", "4c", 0.1317, 0.8761, 0.993], ["O", "4c", 0.1519, 0.1361, 0.7811], ["O", "4c", 0.1534, 0.6302, 0.5256], ["O", "4c", 0.1565, 0.4112, 0.0219], ["O", "4c", 0.1591, 0.9171, 0.2917]], "relaxed_in": "r²SCAN", "starting_structure": "a guess, made by putting other elements into another crystal's structure, and relaxing or resizing it with learned potentials"}, "values": {"refractive_index_at_long_wavelengths": 1.91, "electronic_permittivity": 3.64, "refractive_index_at_589_nm": 1.94, "birefringence_at_long_wavelengths": 0.005, "birefringence_at_589_nm": 0.005, "abbe_number": 42, "onset_of_direct_absorption_at_1_per_μm_eV": 5.37, "onset_above_band_gap_eV": 0.18, "onset_of_direct_absorption_at_10_per_μm_eV": 6.13, "direct_absorption_at_589_nm_per_μm": 0, "efficiency_of_an_ideal_solar_cell_0.5_μm_thick_by_direct_absorption_percent": 0.0}, "ground_state": {"method": "r²SCAN", "program": "dft", "energy_above_hull_meV_per_atom": 22, "magnetic_order": "none"}, "notes_on_the_results": {"notes": ["Every transition is moved up by 1.02 eV, which makes the least direct gap 5.32 eV, as in HSE06. The band gap in HSE06 is 5.19 eV, and without phonons nothing is absorbed between the two.", "The transition across r²SCAN's least direct gap, at Γ, is weak: its Kane energy 2|p|²/m is 0.60 eV, as a mean over polarisations. The first transition at that point whose mean Kane energy is 1 eV or more lies 0.06 eV higher.", "Some polarisation reaches 1 per μm at 5.33 eV, and at 5.43 eV all of them do, a spread of 0.09 eV. The first polarisation lies at 16° from c and the last along b, 90° apart.", "Up to 12 eV, the mean ε₂, smoothed, has peaks of 4.6 at 8.2 eV and 5.7 at 10.8 eV.", "The onsets share the error of HSE06's gap. In our tests on crystals other than halides to which it gave 4 to 6 eV, HSE06 missed 14 measured band gaps by 0.4 eV on average, nearly always too narrow, and 28 edges of absorption by as much, either way."]}, "run_times": {"this_property": ["HSE06 single point with band energies (40 atoms, 2×2×2 k-mesh, bands at 1 k-point): 38 s on 16 vCPUs (AMD EPYC).", "r²SCAN single point with independent-particle optics, 2 runs (40 atoms, 3×3×3 k-mesh): 48 s (1 k-point for the optics, 180 empty bands) and 27 min (238 empty bands) on 16 vCPUs (AMD EPYC).", "Together these used 7.5 vCPU-hours."]}}